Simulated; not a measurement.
{"film": "amorphous In–Ga oxide (In:Ga = 1:2)", "defect": "one added H", "method": "Plane-wave PAW DFT in VASP 6.6.1, with the potentials In_d, Ga_d_GW, Zn, O and H, at 450 eV, in a periodic amorphous cell of about 72 metal atoms, made self-consistent at the one k-point (¼, ¼, ¼). Each run begins with a rough one in PBEsol, which in a charged cell gives a BRMIX warning, as it starts from neutral atoms. Every run is a single point at a structure that r²SCAN relaxed in our DFT code, in a cell that a learned potential had quenched. A defect's structure is a minimum from a search about one site. It needn't be the lowest there, nor its charge the stable one. The cell has one defect for about 100 O, and a uniform background cancels any charge. Its O are matched to the perfect film's by the least movement, which also names any vacant site, and a distance from the defect is from the nearest of that site and its H. The O K edge is the absorption of X-rays by one O's 1s electron, in the dipole approximation, as the mean of three polarisations. The cell is made self-consistent, without spin, with a whole 1s electron or half of one taken from that O and from the cell, in the meta-GGA r²SCAN or LAK. With that density held, the empty levels are found at four special k-points. A line's energy is its level, plus the cost in total energy of the whole hole in the same functional, plus one constant for each method, which puts crystalline ZnO's highest peak at 537.6 eV, the median of seven published spectra, which span 1.1 eV. Lines are Gaussians, 1 eV wide at half height, and there are no vibrations or excitations of a second electron. Everything is for 528 to 548 eV. The edge is where the cross-section first reaches 0.25 Mb, the mean energy is weighted by it, and a peak is a maximum that stands out by 3% of the highest. An initial-state shift is the depth of r²SCAN's 1s level with no hole, less the mean in the perfect cell. For that, the levels of the half of the atoms that lie furthest from the defect are aligned with the perfect cell's. The O is the hydroxyl's, or at a vacancy the one within 4 Å whose level the vacancy changes most, up or down. It's compared with the O at the same site of the perfect film. A film's spectrum would be the mean over all its O. The initial-state shifts aren't corrected for the charged defect's periodic images or background. In, Ga and Zn count as bonded to O within 2.65, 2.35 and 2.5 Å, and to H within 2.45, 2.2 and 2.25, and H to O within 1.3.", "film's_making": "The film is modelled by 8 cubic, periodic and stoichiometric cells of 180 atoms, with no surface and no hydrogen of their own. A learned potential cooled each from a melt, at 10 K/ps from 1,900 to 700 K, at no pressure. r²SCAN relaxed the cells to zero pressure, though a cube keeps a shear stress of about 1 GPa, and aged them: it put a vacancy (neutral, and +2) or a proton at each O, or a hydride beside each metal atom, relaxed, undid that and relaxed again, and kept any form that was over 0.04 eV lower with no O–O or metal–metal bond. A wider search can still find lower ones. A sputtered or ALD film isn't made so, and its structure may differ.", "known_errors": "At three sites in r²SCAN with a whole hole, a 3×3×3 mesh in place of the four k-points changed the cross-section by 1% on average, and moved the edge and peaks by at most 0.1 eV, though a faint peak can come or go. No larger cell was tried, and no second code has repeated a spectrum.", "lab_check": "Six measured peaks of crystalline β-Ga₂O₃, In₂O₃ and Mg(OH)₂ were compared with our nearest ones. On the scale that we had fixed beforehand, from the highest peaks of ZnO and MgO, r²SCAN's with a whole hole were 1.0 eV off on average, or 30% of the peaks' spacing, which misses our bar of 15%. That matched different peaks of MgO, so after seeing the spectra we set the scale here on ZnO alone. On it the miss is 0.5 eV (15%) with a whole hole in either functional, which is no fresh test. Half a hole does as well on the oxides, but gives no separate first peak in the hydroxide. The heights weren't checked, and we found no measured spectrum of a film like these or of a defect.", "series": "O K edges: added H atoms in amorphous In–Ga oxide (In:Ga = 1:2)", "cell": {"name": "cell 1, site 140", "atoms_with_no_defect": "In24 Ga48 O108", "side_Å": 13.02, "film's_density_g/cm³": 5.82}, "charge": "+1", "hydrogen_is": "a hydroxyl", "atoms_within_4_Å_of_the_defect_or_described_below,_by_their_numbers_in_this_cell,_xyz_in_Å": "H 180: 0.00 0.00 0.00; O 78: 0.26 0.34 0.87; O 109: -0.26 -1.24 -1.50; Ga 55: -1.02 -0.28 2.17; O 114: 0.25 2.13 -1.10; Ga 47: -0.06 2.35 0.69; O 158: -2.22 -1.08 0.86; Ga 40: -1.56 -2.16 -0.45; Ga 59: 1.59 -1.85 -1.33; Ga 29: 1.93 1.55 -1.62; O 111: -1.73 1.97 1.51; O 76: 2.68 -0.25 -1.46; O 97: 2.24 -2.12 0.41; O 131: 0.12 -1.77 2.68; Ga 60: -0.04 -0.41 -3.26; Ga 33: 1.94 -1.59 2.17; O 147: -0.54 -3.44 0.47; O 151: 1.32 2.75 1.88; O 89: -1.36 1.15 -3.26; O 113: 1.33 0.90 -3.36; O 140: -0.38 0.70 3.68; O 145: 3.20 1.98 -0.34; O 138: 2.44 -0.02 2.94", "about_this_form": ["The film doesn't go back once this defect is undone, so its changes include a lasting rearrangement."], "O": "atom 78", "is": "a hydroxyl's O", "neighbours_(and_how_many_O_each_metal_has)": "Ga at 1.92 Å (5 O), Ga at 2.04 Å (5 O); H at 0.973 Å", "from_the_defect_Å": 0.97, "in_the_perfect_film": "Ga at 1.84 Å (5 O), Ga at 1.93 Å (5 O), Ga at 2.07 Å (5 O)", "moved_from_there_Å": 0.43, "initial-state_shift_in_r²SCAN_eV": 0.18, "of_which_the_change_from_the_perfect_film_eV": 0.8, "absorption_in_the_perfect_film": {"cross-section_in_Mb_at_every_0.5_eV_from_528_eV": {"r²SCAN, whole hole": "0.00 0.00 0.00 0.00 0.00 0.01 0.03 0.07 0.15 0.27 0.45 0.69 0.94 0.97 0.81 0.74 0.85 0.97 1.06 1.04 0.89 0.73 0.70 0.70 0.65 0.60 0.57 0.50 0.45 0.43 0.42 0.38 0.35 0.36 0.38 0.36 0.33 0.31 0.30 0.30 0.30", "r²SCAN, half a hole": "0.00 0.00 0.00 0.00 0.01 0.03 0.06 0.10 0.16 0.24 0.35 0.52 0.73 0.81 0.78 0.82 0.88 0.97 1.14 1.18 1.04 0.95 0.97 0.97 0.90 0.86 0.81 0.71 0.63 0.56 0.49 0.44 0.43 0.48 0.48 0.45 0.40 0.36 0.36 0.35 0.34", "LAK, whole hole": "0.00 0.00 0.00 0.00 0.00 0.01 0.03 0.08 0.15 0.27 0.44 0.66 0.90 0.94 0.80 0.74 0.86 0.99 1.04 0.97 0.82 0.69 0.68 0.68 0.62 0.59 0.57 0.51 0.45 0.43 0.41 0.38 0.34 0.35 0.37 0.35 0.32 0.30 0.29 0.29 0.29"}, "peaks_in_eV_(and_Mb)": {"r²SCAN, whole hole": "534.3 (0.99), 537.2 (1.08), 545.0 (0.38)", "r²SCAN, half a hole": "537.3 (1.19), 544.8 (0.49)", "LAK, whole hole": "534.3 (0.95), 537.0 (1.04)"}, "edge_eV": {"r²SCAN, whole hole": 532.43, "r²SCAN, half a hole": 532.56, "LAK, whole hole": 532.44}, "mean_energy_eV": {"r²SCAN, whole hole": 538.73, "r²SCAN, half a hole": 539.21, "LAK, whole hole": 538.73}}, "absorption_with_the_defect": {"cross-section_in_Mb_at_every_0.5_eV_from_528_eV": {"r²SCAN, whole hole": "0.00 0.00 0.00 0.00 0.00 0.00 0.00 0.00 0.01 0.03 0.07 0.14 0.25 0.43 0.67 0.98 1.20 1.32 1.28 1.08 1.04 0.98 0.85 0.72 0.81 0.98 0.89 0.77 0.69 0.66 0.65 0.58 0.49 0.38 0.30 0.27 0.27 0.30 0.35 0.37 0.34", "r²SCAN, half a hole": "0.00 0.00 0.00 0.00 0.00 0.00 0.00 0.01 0.02 0.04 0.07 0.12 0.19 0.28 0.40 0.59 0.77 0.80 0.85 0.93 1.08 1.25 1.08 0.83 0.99 1.24 1.22 1.12 1.01 0.99 1.00 0.94 0.74 0.53 0.40 0.34 0.35 0.41 0.46 0.42 0.39", "LAK, whole hole": "0.00 0.00 0.00 0.00 0.00 0.00 0.00 0.00 0.01 0.03 0.08 0.14 0.24 0.42 0.65 0.96 1.23 1.37 1.29 1.07 0.96 0.89 0.81 0.70 0.74 0.92 0.87 0.75 0.69 0.65 0.64 0.59 0.50 0.40 0.32 0.28 0.27 0.30 0.34 0.37 0.34"}, "peaks_in_eV_(and_Mb)": {"r²SCAN, whole hole": "536.7 (1.34), 540.5 (0.98)", "r²SCAN, half a hole": "538.5 (1.25), 540.6 (1.26), 547.0 (0.46)", "LAK, whole hole": "536.6 (1.38), 540.6 (0.94)"}, "edge_eV": {"r²SCAN, whole hole": 534.0, "r²SCAN, half a hole": 534.33, "LAK, whole hole": 534.04}, "mean_energy_eV": {"r²SCAN, whole hole": 539.61, "r²SCAN, half a hole": 540.5, "LAK, whole hole": 539.63}}, "change_from_the_perfect_film_eV": {"edge": {"r²SCAN, whole hole": 1.56, "r²SCAN, half a hole": 1.77, "LAK, whole hole": 1.6}, "mean energy": {"r²SCAN, whole hole": 0.88, "r²SCAN, half a hole": 1.29, "LAK, whole hole": 0.9}}, "run_times": ["r²SCAN ground state, with core levels and field gradients, in VASP, 2 runs (180 to 181 atoms): 533 to 917 s each on 16 vCPUs (AMD EPYC).", "r²SCAN single point with a core hole, and its absorption at that density, in VASP, 2 runs (180 to 181 atoms): 2,307 to 2,422 s each on 16 vCPUs (Intel Xeon).", "r²SCAN single point with half a core hole, and its absorption at that density, in VASP, 2 runs (180 to 181 atoms): 2,459 to 2,631 s each on 16 vCPUs (AMD EPYC).", "LAK single point with a core hole, and its absorption at that density, in VASP, 2 runs (180 to 181 atoms): 1,791 to 2,884 s each on 16 vCPUs (AMD EPYC).", "LAK ground state, with core levels and field gradients, in VASP, 2 runs (180 to 181 atoms): 784 to 874 s each on 16 vCPUs (Intel Xeon)."]}